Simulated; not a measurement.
{"series": "A free film of θ (C2/m) Al2O3 with (010) faces, 10 layers of cations thick, at its crystal's own lattice, with n × (H2O taken up) on each face of the cell", "what_changes": "the number n", "about": "These values are gathered from the members' own records, and the series may have further members that aren't given here. A pair of members is compared in the methods that have both. The methods disagree on it if two put it in opposite orders, each by more than any stated margin, and it's otherwise too close to tell if one is within that margin. Signs are counted likewise. A percentage is null where the mean size is within the margin. Agreement between methods doesn't show that they're right.", "quantities": [{"quantity": "the mean surface energy of its two faces, against free H2O at 0 K, in J/m²", "methods_and_checks": ["Single points, in VASP unless another code is named, on r²SCAN+rVV10 structures that the learned potential PET-MAD searched, at 0 K with static nuclei. One-shot HSE06 is HSE06's energy and levels on r²SCAN+rVV10's orbitals, without self-consistency. r²SCAN+rVV10's adsorption energies of water, with no vibrations, against 10 heats measured on oxides' powders: 39% off on average (our mark is 25%), and 10 are too large in size; the changes between them are 59% off (mark 50%), and 26 of 33 go the right way. This missed our marks. r²SCAN+rVV10's adsorption energies of water and ammonia, with no vibrations, against 6 from thermal desorption off single faces of TiO2 and MgO: 24% off on average (our mark is 25%), and 5 are too large in size; the changes between them are 40% off (mark 50%), and 6 of 6 go the right way. This met our marks. r²SCAN+rVV10's surface energies with water, against 7 measured on powders: 62% off on average (our mark is 25%), and 0 are too large in size; the changes between them are 92% off (mark 50%), and 13 of 17 go the right way. This missed our marks. A search with twice the effort, from another seed, found a lower form, by over 0.02 J/m², in 3 of 34 films with an ending or moved ions that keep their phase. The largest gain was 0.09 J/m², or 8% of their mean surface energy. The records give the forms so found, but a film with no such start may have missed as much."], "members": [{"member": "n = 3", "note": "It was cut through a plane of cations, which left at least one face grooved or stepped, with its outer plane only partly filled. Its layers here are equal groups of cations in order of their heights as cut, and one may span two planes. Its faces have since rearranged, and a cation has moved by 2.1 Å. The bare film that its change counts from lies on another cut of the crystal, so that change includes rearranging the film from one cut to the other.", "r²SCAN+rVV10": 0.609, "r²SCAN": 0.481, "PBEsol": 0.393, "LDA": 0.324, "one-shot HSE06": 0.443}, {"member": "n = 6", "note": "It was cut through a plane of cations, which left at least one face grooved or stepped, with its outer plane only partly filled. Its layers here are equal groups of cations in order of their heights as cut, and one may span two planes. The bare film that its change counts from lies on another cut of the crystal, so that change includes rearranging the film from one cut to the other.", "r²SCAN+rVV10": -0.385, "r²SCAN": -0.385, "PBEsol": -0.46, "LDA": -0.87, "one-shot HSE06": -0.235}], "agreement": {"margin": 0.02, "all methods": {"on_each_member's_sign": {"agree": 2, "disagree": 0}, "on_each_pair's_order": {"agree": 1, "disagree": 0}}, "r²SCAN against r²SCAN+rVV10": {"on_each_member's_sign": {"agree": 2, "disagree": 0}, "on_each_pair's_order": {"agree": 1, "disagree": 0}, "mean_difference": -0.064, "mean_absolute_difference_as_percent_of_the_mean_size": 12.9, "mean_absolute_difference_in_changes_between_members_as_percent_of_their_mean_size": 12.9}, "PBEsol against r²SCAN+rVV10": {"on_each_member's_sign": {"agree": 2, "disagree": 0}, "on_each_pair's_order": {"agree": 1, "disagree": 0}, "mean_difference": -0.145, "mean_absolute_difference_as_percent_of_the_mean_size": 29.3, "mean_absolute_difference_in_changes_between_members_as_percent_of_their_mean_size": 14.2}, "LDA against r²SCAN+rVV10": {"on_each_member's_sign": {"agree": 2, "disagree": 0}, "on_each_pair's_order": {"agree": 1, "disagree": 0}, "mean_difference": -0.385, "mean_absolute_difference_as_percent_of_the_mean_size": 77.5, "mean_absolute_difference_in_changes_between_members_as_percent_of_their_mean_size": 20.1}, "one-shot HSE06 against r²SCAN+rVV10": {"on_each_member's_sign": {"agree": 2, "disagree": 0}, "on_each_pair's_order": {"agree": 1, "disagree": 0}, "mean_difference": -0.008, "mean_absolute_difference_as_percent_of_the_mean_size": 31.8, "mean_absolute_difference_in_changes_between_members_as_percent_of_their_mean_size": 31.8}}}, {"quantity": "the film's energy over the compound's usual crystal, against free H2O at 0 K, in meV per cation", "methods_and_checks": ["Single points, in VASP unless another code is named, on r²SCAN+rVV10 structures that the learned potential PET-MAD searched, at 0 K with static nuclei. One-shot HSE06 is HSE06's energy and levels on r²SCAN+rVV10's orbitals, without self-consistency. r²SCAN+rVV10's adsorption energies of water, with no vibrations, against 10 heats measured on oxides' powders: 39% off on average (our mark is 25%), and 10 are too large in size; the changes between them are 59% off (mark 50%), and 26 of 33 go the right way. This missed our marks. r²SCAN+rVV10's adsorption energies of water and ammonia, with no vibrations, against 6 from thermal desorption off single faces of TiO2 and MgO: 24% off on average (our mark is 25%), and 5 are too large in size; the changes between them are 40% off (mark 50%), and 6 of 6 go the right way. This met our marks. r²SCAN+rVV10's surface energies with water, against 7 measured on powders: 62% off on average (our mark is 25%), and 0 are too large in size; the changes between them are 92% off (mark 50%), and 13 of 17 go the right way. This missed our marks. A search with twice the effort, from another seed, found a lower form, by over 0.02 J/m², in 3 of 34 films with an ending or moved ions that keep their phase. The largest gain was 0.09 J/m², or 8% of their mean surface energy. The records give the forms so found, but a film with no such start may have missed as much."], "members": [{"member": "n = 3", "note": "It was cut through a plane of cations, which left at least one face grooved or stepped, with its outer plane only partly filled. Its layers here are equal groups of cations in order of their heights as cut, and one may span two planes. Its faces have since rearranged, and a cation has moved by 2.1 Å. The bare film that its change counts from lies on another cut of the crystal, so that change includes rearranging the film from one cut to the other.", "r²SCAN+rVV10": 198.8, "r²SCAN": 150.8, "PBEsol": 173.3, "LDA": 192.7, "one-shot HSE06": 133.7}, {"member": "n = 6", "note": "It was cut through a plane of cations, which left at least one face grooved or stepped, with its outer plane only partly filled. Its layers here are equal groups of cations in order of their heights as cut, and one may span two planes. The bare film that its change counts from lies on another cut of the crystal, so that change includes rearranging the film from one cut to the other.", "r²SCAN+rVV10": 0.0, "r²SCAN": -22.4, "PBEsol": 2.8, "LDA": -46.2, "one-shot HSE06": -1.8}], "agreement": {"margin": 3.0, "all methods": {"on_each_member's_sign": {"agree": 1, "disagree": 0, "too_close_to_tell": 1}, "on_each_pair's_order": {"agree": 1, "disagree": 0}}, "r²SCAN against r²SCAN+rVV10": {"on_each_member's_sign": {"agree": 1, "disagree": 0, "too_close_to_tell": 1}, "on_each_pair's_order": {"agree": 1, "disagree": 0}, "mean_difference": -35.2, "mean_absolute_difference_as_percent_of_the_mean_size": 35.4, "mean_absolute_difference_in_changes_between_members_as_percent_of_their_mean_size": 12.9}, "PBEsol against r²SCAN+rVV10": {"on_each_member's_sign": {"agree": 1, "disagree": 0, "too_close_to_tell": 1}, "on_each_pair's_order": {"agree": 1, "disagree": 0}, "mean_difference": -11.3, "mean_absolute_difference_as_percent_of_the_mean_size": 14.2, "mean_absolute_difference_in_changes_between_members_as_percent_of_their_mean_size": 14.2}, "LDA against r²SCAN+rVV10": {"on_each_member's_sign": {"agree": 1, "disagree": 0, "too_close_to_tell": 1}, "on_each_pair's_order": {"agree": 1, "disagree": 0}, "mean_difference": -26.2, "mean_absolute_difference_as_percent_of_the_mean_size": 26.3, "mean_absolute_difference_in_changes_between_members_as_percent_of_their_mean_size": 20.2}, "one-shot HSE06 against r²SCAN+rVV10": {"on_each_member's_sign": {"agree": 1, "disagree": 0, "too_close_to_tell": 1}, "on_each_pair's_order": {"agree": 1, "disagree": 0}, "mean_difference": -33.5, "mean_absolute_difference_as_percent_of_the_mean_size": 33.7, "mean_absolute_difference_in_changes_between_members_as_percent_of_their_mean_size": 31.8}}}, {"quantity": "the film's gap, in eV", "methods_and_checks": ["Single points, in VASP unless another code is named, on r²SCAN+rVV10 structures that the learned potential PET-MAD searched, at 0 K with static nuclei. One-shot HSE06 is HSE06's energy and levels on r²SCAN+rVV10's orbitals, without self-consistency. The crystals' ionisation energies in HSE06, one-shot or self-consistent, against 9 from photoemission on oxides and GaN: 7% off on average (our mark is 10%), and 3 are too large in size; the changes between them are 71% off (mark 50%), and 24 of 27 go the right way. This missed our marks. A search with twice the effort, from another seed, found a lower form, by over 0.02 J/m², in 3 of 34 films with an ending or moved ions that keep their phase. The largest gain was 0.09 J/m², or 8% of their mean surface energy. The records give the forms so found, but a film with no such start may have missed as much. With hydrogen on the faces, the levels depend on which of several nearly tied arrangements is lowest. In 33 of our first 94 watered films with several forms, those within 0.1 eV of each other differed by over 0.5 eV in the vacuum's step, and by up to 1.9 eV, or 30% of an ionisation energy. One-shot gaps are wider than self-consistent ones by 10% in TiO2, 32% in CeO2, and within 5% of them in our other compounds that had both."], "members": [{"member": "n = 3", "note": "It was cut through a plane of cations, which left at least one face grooved or stepped, with its outer plane only partly filled. Its layers here are equal groups of cations in order of their heights as cut, and one may span two planes. Its faces have since rearranged, and a cation has moved by 2.1 Å. The bare film that its change counts from lies on another cut of the crystal, so that change includes rearranging the film from one cut to the other.", "r²SCAN+rVV10": 4.65, "one-shot HSE06": 5.68}, {"member": "n = 6", "note": "It was cut through a plane of cations, which left at least one face grooved or stepped, with its outer plane only partly filled. Its layers here are equal groups of cations in order of their heights as cut, and one may span two planes. The bare film that its change counts from lies on another cut of the crystal, so that change includes rearranging the film from one cut to the other.", "r²SCAN+rVV10": 4.82, "one-shot HSE06": 5.66}], "agreement": {"margin": 0.05, "one-shot HSE06 against r²SCAN+rVV10": {"on_each_member's_sign": {"agree": 2, "disagree": 0}, "on_each_pair's_order": {"agree": 0, "disagree": 0, "too_close_to_tell": 1}, "mean_difference": 0.935, "mean_absolute_difference_as_percent_of_the_mean_size": 19.7, "mean_absolute_difference_in_changes_between_members_as_percent_of_their_mean_size": 111.8}}}, {"quantity": "the crystal's ionisation energy through the film's faces, as their mean, in eV", "methods_and_checks": ["Single points, in VASP unless another code is named, on r²SCAN+rVV10 structures that the learned potential PET-MAD searched, at 0 K with static nuclei. One-shot HSE06 is HSE06's energy and levels on r²SCAN+rVV10's orbitals, without self-consistency. The crystals' ionisation energies in HSE06, one-shot or self-consistent, against 9 from photoemission on oxides and GaN: 7% off on average (our mark is 10%), and 3 are too large in size; the changes between them are 71% off (mark 50%), and 24 of 27 go the right way. This missed our marks. A search with twice the effort, from another seed, found a lower form, by over 0.02 J/m², in 3 of 34 films with an ending or moved ions that keep their phase. The largest gain was 0.09 J/m², or 8% of their mean surface energy. The records give the forms so found, but a film with no such start may have missed as much. With hydrogen on the faces, the levels depend on which of several nearly tied arrangements is lowest. In 33 of our first 94 watered films with several forms, those within 0.1 eV of each other differed by over 0.5 eV in the vacuum's step, and by up to 1.9 eV, or 30% of an ionisation energy. One-shot gaps are wider than self-consistent ones by 10% in TiO2, 32% in CeO2, and within 5% of them in our other compounds that had both."], "members": [{"member": "n = 3", "note": "It was cut through a plane of cations, which left at least one face grooved or stepped, with its outer plane only partly filled. Its layers here are equal groups of cations in order of their heights as cut, and one may span two planes. Its faces have since rearranged, and a cation has moved by 2.1 Å. The bare film that its change counts from lies on another cut of the crystal, so that change includes rearranging the film from one cut to the other.", "r²SCAN+rVV10": 6.83, "one-shot HSE06": 7.67}, {"member": "n = 6", "note": "It was cut through a plane of cations, which left at least one face grooved or stepped, with its outer plane only partly filled. Its layers here are equal groups of cations in order of their heights as cut, and one may span two planes. The bare film that its change counts from lies on another cut of the crystal, so that change includes rearranging the film from one cut to the other.", "r²SCAN+rVV10": 5.59, "one-shot HSE06": 6.43}], "agreement": {"margin": 0.05, "one-shot HSE06 against r²SCAN+rVV10": {"on_each_member's_sign": {"agree": 2, "disagree": 0}, "on_each_pair's_order": {"agree": 1, "disagree": 0}, "mean_difference": 0.84, "mean_absolute_difference_as_percent_of_the_mean_size": 13.5, "mean_absolute_difference_in_changes_between_members_as_percent_of_their_mean_size": 0.0}}}, {"quantity": "the energy of the change from the bare film, against free H2O at 0 K, in eV for each (H2O taken up)", "methods_and_checks": ["Single points, in VASP unless another code is named, on r²SCAN+rVV10 structures that the learned potential PET-MAD searched, at 0 K with static nuclei. One-shot HSE06 is HSE06's energy and levels on r²SCAN+rVV10's orbitals, without self-consistency. r²SCAN+rVV10's adsorption energies of water, with no vibrations, against 10 heats measured on oxides' powders: 39% off on average (our mark is 25%), and 10 are too large in size; the changes between them are 59% off (mark 50%), and 26 of 33 go the right way. This missed our marks. r²SCAN+rVV10's adsorption energies of water and ammonia, with no vibrations, against 6 from thermal desorption off single faces of TiO2 and MgO: 24% off on average (our mark is 25%), and 5 are too large in size; the changes between them are 40% off (mark 50%), and 6 of 6 go the right way. This met our marks. r²SCAN+rVV10's surface energies with water, against 7 measured on powders: 62% off on average (our mark is 25%), and 0 are too large in size; the changes between them are 92% off (mark 50%), and 13 of 17 go the right way. This missed our marks. A search with twice the effort, from another seed, found a lower form, by over 0.02 J/m², in 3 of 34 films with an ending or moved ions that keep their phase. The largest gain was 0.09 J/m², or 8% of their mean surface energy. The records give the forms so found, but a film with no such start may have missed as much."], "members": [{"member": "n = 3", "note": "It was cut through a plane of cations, which left at least one face grooved or stepped, with its outer plane only partly filled. Its layers here are equal groups of cations in order of their heights as cut, and one may span two planes. Its faces have since rearranged, and a cation has moved by 2.1 Å. The bare film that its change counts from lies on another cut of the crystal, so that change includes rearranging the film from one cut to the other.", "r²SCAN+rVV10": -2.045, "r²SCAN": -1.904, "PBEsol": -1.835, "LDA": -2.249, "one-shot HSE06": -1.702}, {"member": "n = 6", "note": "It was cut through a plane of cations, which left at least one face grooved or stepped, with its outer plane only partly filled. Its layers here are equal groups of cations in order of their heights as cut, and one may span two planes. The bare film that its change counts from lies on another cut of the crystal, so that change includes rearranging the film from one cut to the other.", "r²SCAN+rVV10": -1.685, "r²SCAN": -1.529, "PBEsol": -1.486, "LDA": -1.921, "one-shot HSE06": -1.303}], "agreement": {"margin": 0.03, "all methods": {"on_each_member's_sign": {"agree": 2, "disagree": 0}, "on_each_pair's_order": {"agree": 1, "disagree": 0}}, "r²SCAN against r²SCAN+rVV10": {"on_each_member's_sign": {"agree": 2, "disagree": 0}, "on_each_pair's_order": {"agree": 1, "disagree": 0}, "mean_difference": 0.149, "mean_absolute_difference_as_percent_of_the_mean_size": 8.0, "mean_absolute_difference_in_changes_between_members_as_percent_of_their_mean_size": 4.2}, "PBEsol against r²SCAN+rVV10": {"on_each_member's_sign": {"agree": 2, "disagree": 0}, "on_each_pair's_order": {"agree": 1, "disagree": 0}, "mean_difference": 0.205, "mean_absolute_difference_as_percent_of_the_mean_size": 11.0, "mean_absolute_difference_in_changes_between_members_as_percent_of_their_mean_size": 3.1}, "LDA against r²SCAN+rVV10": {"on_each_member's_sign": {"agree": 2, "disagree": 0}, "on_each_pair's_order": {"agree": 1, "disagree": 0}, "mean_difference": -0.22, "mean_absolute_difference_as_percent_of_the_mean_size": 11.8, "mean_absolute_difference_in_changes_between_members_as_percent_of_their_mean_size": 8.9}, "one-shot HSE06 against r²SCAN+rVV10": {"on_each_member's_sign": {"agree": 2, "disagree": 0}, "on_each_pair's_order": {"agree": 1, "disagree": 0}, "mean_difference": 0.363, "mean_absolute_difference_as_percent_of_the_mean_size": 19.4, "mean_absolute_difference_in_changes_between_members_as_percent_of_their_mean_size": 10.8}}}, {"quantity": "the mean surface stress, in N/m", "methods_and_checks": ["Single points, in VASP unless another code is named, on r²SCAN+rVV10 structures that the learned potential PET-MAD searched, at 0 K with static nuclei. One-shot HSE06 is HSE06's energy and levels on r²SCAN+rVV10's orbitals, without self-consistency. It hasn't been checked against measurements. A search with twice the effort, from another seed, found a lower form, by over 0.02 J/m², in 3 of 34 films with an ending or moved ions that keep their phase. The largest gain was 0.09 J/m², or 8% of their mean surface energy. The records give the forms so found, but a film with no such start may have missed as much."], "members": [{"member": "n = 3", "note": "It was cut through a plane of cations, which left at least one face grooved or stepped, with its outer plane only partly filled. Its layers here are equal groups of cations in order of their heights as cut, and one may span two planes. Its faces have since rearranged, and a cation has moved by 2.1 Å. The bare film that its change counts from lies on another cut of the crystal, so that change includes rearranging the film from one cut to the other.", "r²SCAN+rVV10": -0.12}, {"member": "n = 6", "note": "It was cut through a plane of cations, which left at least one face grooved or stepped, with its outer plane only partly filled. Its layers here are equal groups of cations in order of their heights as cut, and one may span two planes. The bare film that its change counts from lies on another cut of the crystal, so that change includes rearranging the film from one cut to the other.", "r²SCAN+rVV10": -1.13}]}]}